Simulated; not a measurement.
{"formula": "Eu3Cu2Zn2P4", "space_group": "P-3m1", "property": "surface energy and work function", "of": {"face": "(1 0 -1 0)", "termination": "half a plane of Eu, with CuZnP2 at 1.17 Å beneath it as cut"}, "method": {"name": "r²SCAN on a slab", "program": "dft", "known_error": "In our r²SCAN tests on four faces of Fe and Ni, work functions were 0.25 to 1.0 eV too low, and Fe's mean surface energy matched measurement; other magnets' are untested."}, "notes": ["The slab was started in the crystal's magnetic order, and no other was tried at the face.", "The surface stress is rough: in our test on one face of a metal, it went from 0.8 to 1.9 N/m with the mesh and the thickness.", "The moments are sizes, for each element's outermost atoms, however deep those lie. Each is within a sphere whose radius is about 0.4 of its atom's shortest bond, so a change in that bond at the face changes the value by that alone.", "The cut leaves half of one plane on each side, and a face that ends in a whole plane can have very different values.", "The cut breaks 14.7 Eu–P (2.99 to 3.12 Å), 9.8 Eu–Cu (3.11 Å), 4.9 Eu–Zn (3.45 Å), 3.3 Cu–P (2.34 Å), 3.3 Zn–P (2.43 Å) and 1.6 Zn–Zn (2.97 Å) bonds per nm², for the two new faces together.", "The slab is bare and stoichiometric. A learned potential (PET-OMat) chose its cut and starting positions, from which r²SCAN relaxed it. A reconstruction may have been missed, and no other thickness was tried.", "The remaining notes are on the crystal's structure and ground state.", "r²SCAN puts Eu's filled 4f levels too high, which narrows the gap of a compound of divalent Eu or closes it, and its volume can be 5% too small.", "r²SCAN can choose the wrong magnetic order in a metal."], "caution": "The crystal's structure or ground state is in some doubt; see the notes after the results.", "structure": {"cell": {"a": 4.045, "c": 15.14}, "sites": [["Eu", "1a", 0, 0, 0], ["Eu", "2c", 0, 0, 0.2715], ["Cu", "2d", "1/3", "2/3", 0.1361], ["Zn", "2d", "1/3", "2/3", 0.5608], ["P", "2d", "1/3", "2/3", 0.3947], ["P", "2d", "1/3", "2/3", 0.8637]], "relaxed_in": "r²SCAN", "starting_structure": "a measured one from the Crystallography Open Database", "slab": {"atoms": 66, "thickness_A": 10.5, "surface_cell": {"a": 8.09, "b": 15.14, "gamma": 90.0}}}, "values": {"surface_energy_J_per_m2": 1.17, "work_function_eV": 1.92, "tensile_surface_stress_averaged_over_directions_N_per_m": -0.1, "outer_atoms_move_out_from_slab_middle_A": {"Eu": -0.12}, "moment_within_spheres_of_topmost_atoms_μB": {"Eu": 6.86}, "their_moment_within_spheres_in_the_crystal_μB": {"Eu": 6.78}}, "ground_state": {"method": "r²SCAN", "program": "dft", "energy_above_hull_meV_per_atom": 0, "magnetic_order": "ferromagnetic", "kind_of_order_is_decided_in_this_method": false}, "notes_on_the_results": {"notes": ["The remaining notes are on the crystal's structure and ground state.", "Its volume ends 5% smaller than in the measured structure from which it began, which is beyond the usual error.", "The magnetic order is undecided, since the lowest states are too close to rank with confidence."]}, "run_times": {"this_property": ["The learned potential PET-OMat, first guess at the structure, which DFT may not use (11 atoms): 9 s on 4 vCPUs (AMD EPYC).", "The learned potential PET-OMat, screening and relaxations of candidate slabs, 3 runs (at most 96 atoms): from 63 s (1 face) to 3.3 min (13 faces) on 16 vCPUs (AMD EPYC), summing to 5.4 min.", "r²SCAN relaxation in a fixed cell, 3 runs (spin-polarised, cell with vacuum): from 13 s (11 atoms, 81 k-points, 4 steps) to 6.0 min (66 atoms, 15 k-points, 5 steps) on 16 vCPUs (AMD EPYC), summing to 9.5 min.", "r²SCAN single point, 6 runs (spin-polarised): from 15 s (11 atoms, 196 k-points, cell with vacuum) to 5.9 min (66 atoms, 28 k-points, cell with vacuum) on 16 vCPUs (AMD EPYC), summing to 15 min.", "Together these used 7.9 vCPU-hours.", "These runs were for 3 cuts of its faces together."]}}